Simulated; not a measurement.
{"material": "ReO₃ on Si(111)", "family": "metallic compounds on silicon and germanium", "design": {"semiconductor": "Si", "face": "(111)", "contact": "ReO3"}, "name": "ReO₃ on Si(111)", "semiconductor": "Si", "semiconductor_face": "(111)", "contact": "ReO3", "contact_structure": "relaxed from COD 1010031", "contact_space_group": "Pm-3m", "spin": "none, so any magnetic order is left out", "terminating_element": null, "segregated_element": null, "method": "Periodic cells of alternating semiconductor and contact, each with two interfaces and its own orientation of the contact, which takes the strain. The learned potential PET-MAD chose each cell's endings and arrangement. Our DFT code then relaxed all but the semiconductor's middle in r²SCAN (PAW, 480 eV). A barrier joins r²SCAN's Fermi level to the bulk's HSE06 band edges through the electrostatic potential in that middle, with spin–orbit coupling in the valence edge. It and the interface energy are means of the cell's two interfaces. The interface energy is against the bulk semiconductor and the strained contact, whose strain energy is the learned potential's, at the chemical potentials given, which are in the middle of any range that is left free, and against the pure element for any added atoms. That with no reservoir has each cell at the potentials that favour it least, of those that the two crystals allow. A relaxation has settled once its forces are under 0.12 eV/Å and the next step promises under 0.03 eV, or once they are under 0.35 eV/Å and two steps have gained under 0.03 eV.", "check_against_measurements": {"summary": "This method failed its comparison with measurements on such contacts. Against published barriers of 12 compound contacts on Si and Ge, half of them sputtered nitrides and most with one reading, it was 0.30 eV off (root mean square). The difference between two contacts was 0.36 eV off, which is worse than the 0.26 eV of predicting none, and had the right sign in only 7 of 18 pairs that differ by 0.2 eV or more. Three of the nitrides, including the worst miss, had an amorphous layer at the interface, which the calculation lacks, but it fails without them too. SiGe and interface energies are unchecked. So these values are this method's, and aren't known to be a real contact's.", "properties": {}}, "notes": ["every interface is clean and at 0 K; the search lets the outer 3 to 4 Å of each crystal mix, which for a reactive metal can take up most or all of the contact, as that may be only 11 Å thick", "the search is short and can miss the lowest arrangement, and the barriers have no image lowering or band bending", "the k-mesh is shifted to leave out the zone's centre, so states at a band's very edge aren't sampled; a negative barrier means that the Fermi level lies in the band, and its size is rough", "VASP supplied the band edges' small steps from the k-mesh to the true extrema, and the spin–orbit shift"], "caution": "Some of these results are doubtful; see the notes after them.", "electron_barrier_eV": 0.5, "hole_barrier_eV": 0.62, "hse06_band_gap_eV": 1.12, "interface_energy_J_per_m2": -3.71, "interface_energy_with_no_reservoir_J_per_m2": -2.03, "values_are": "means over the cells", "cells_without_a_result": 0, "barrier_standard_error_eV": 0.1, "barrier_standard_error_is": "from the 0.14 eV by which such a contact's cells usually scatter", "chemical_potentials_against_the_elements_eV": {"Si": 0.0, "Re": -3.53, "O": -1.18}, "cells": [{"contact_face": "(111)", "contact_strains_percent": [-3.9, -3.9], "area_angstrom2": 89.7, "formula": "O74Re19Si96", "electron_barrier_eV": 0.41, "hole_barrier_eV": 0.71, "interface_energy_J_per_m2": -3.87, "rough_electron_barriers_at_the_semiconductors_upper_and_lower_faces_from_the_field_in_its_middle_eV": [0.56, 0.26], "k_mesh": [4, 4, 1], "largest_force_eV_per_angstrom": 0.466, "relaxation_settled": false, "thickest_mixed_layer_angstrom": 3.2, "contact_atoms": 93, "contact_atoms_over_3.6_angstrom_from_the_semiconductors": 40, "structure_from_the_learned_potential": {"lattice_angstrom": [[-1.923, 9.993, 0.0], [-7.693, -6.662, 0.0], [-2.24, 0.265, 33.426]], "species": ["O", "O", "O", "O", "O", "O", "O", "O", "O", "O", "O", "O", "Si", "Re", "Re", "Re", "O", "Si", "O", "O", "O", "O", "O", "O", "O", "Si", "Si", "O", "Si", "O", "O", "O", "Si", "Si", "Si", "Si", "Si", "Si", "Si", "Si", "Si", "Si", "Si", "Si", "Si", "Si", "Si", "Si", "Si", "Si", "Si", "Si", "Si", "Si", "Si", "Si", "Si", "Si", "Si", "Si", "Si", "Si", "Si", "Si", "Si", "Si", "Si", "Si", "Si", "Si", "Si", "Si", "Si", "Si", "Si", "Si", "Si", "Si", "Si", "Si", "Si", "Si", "Si", "Si", "Si", "Si", "Si", "Si", "Si", "Si", "Si", "Si", "Si", "Si", "Si", "Si", "Si", "Si", "Si", "Si", "Si", "Si", "Si", "Si", "Si", "Si", "Si", "Si", "Si", "Si", "Si", "Si", "Si", "Si", "Si", "Si", "O", "Si", "Si", "O", "Si", "Si", "Si", "O", "O", "O", "Si", "O", "Si", "O", "O", "O", "O", "O", "O", "O", "O", "Re", "Re", "Re", "Re", "O", "O", "O", "O", "O", "O", "O", "O", "O", "O", "O", "O", "Re", "Re", "Re", "Re", "O", "O", "O", "O", "O", "O", "O", "O", "O", "O", "O", "O", "Re", "Re", "Re", "Re", "O", "O", "O", "O", "O", "O", "O", "O", "O", "O", "O", "O", "Re", "Re", "Re", "Re"], "cartesian_positions_angstrom": [[-4.608, -3.521, -13.429], [-5.904, 1.488, -13.16], [-4.868, -0.926, -12.952], [-1.941, 7.335, -12.753], [-5.696, 4.018, -12.912], [-1.841, 4.697, -12.984], [-2.572, -2.122, -12.637], [-7.418, -0.576, -12.734], [-0.673, -0.214, -12.752], [-6.212, -5.304, -12.583], [-0.986, 2.298, -12.228], [-3.462, 2.734, -12.258], [-7.648, -5.665, -12.068], [-4.292, -2.369, -12.075], [-1.313, 5.963, -11.816], [-5.622, 2.576, -11.771], [-6.166, -2.823, -11.374], [-2.296, 2.33, -11.211], [-3.199, 5.672, -11.047], [-7.135, 2.628, -10.998], [-6.041, 5.895, -10.833], [-2.418, 0.8, -10.691], [-4.989, 1.062, -10.721], [-3.932, -1.446, -10.451], [-7.165, -5.374, -10.31], [-5.825, -3.99, -10.335], [-4.515, 5.459, -10.197], [-8.212, -0.347, -10.113], [-3.821, 0.132, -10.134], [-1.982, 3.31, -9.967], [-5.003, 3.812, -9.941], [-1.913, 8.936, -8.754], [-7.534, -6.108, -8.656], [-7.78, -0.142, -8.497], [-5.574, 3.361, -8.327], [-1.939, 3.372, -8.287], [-4.014, 6.548, -8.191], [-5.755, -3.352, -8.113], [-3.818, 0.079, -7.904], [-1.978, 7.636, -7.679], [-5.869, 1.122, -7.542], [-7.703, -2.248, -7.479], [-7.528, 4.437, -7.46], [-1.832, 1.217, -7.452], [-3.867, -2.187, -7.406], [-3.786, 4.42, -7.343], [-7.693, -2.221, -5.104], [-1.923, 7.773, -5.104], [-5.77, 1.11, -5.104], [-7.693, 4.442, -5.104], [-1.923, 1.11, -5.104], [-3.846, 4.442, -5.104], [-3.846, -2.221, -5.104], [-5.77, -1.11, -4.318], [-7.693, 2.221, -4.318], [-3.846, 2.221, -4.318], [-5.77, 5.552, -4.318], [-7.693, -4.442, -4.318], [-1.923, 5.552, -4.318], [-1.923, -1.11, -4.318], [-5.77, -1.11, -1.963], [-7.693, 2.221, -1.963], [-3.846, 2.221, -1.963], [-5.77, 5.552, -1.963], [-7.693, -4.442, -1.963], [-1.923, 5.552, -1.963], [-1.923, -1.11, -1.963], [-3.846, 0.0, -1.178], [-5.77, 3.331, -1.178], [-1.923, 3.331, -1.178], [-3.846, 6.662, -1.178], [-5.77, -3.331, -1.178], [-7.693, 0.0, -1.178], [-1.923, 9.993, -1.178], [-3.846, 0.0, 1.178], [-5.77, 3.331, 1.178], [-1.923, 3.331, 1.178], [-3.846, 6.662, 1.178], [-5.77, -3.331, 1.178], [-7.693, 0.0, 1.178], [-1.923, 9.993, 1.178], [-1.923, 1.11, 1.963], [-3.846, 4.442, 1.963], [-7.693, -2.221, 1.963], [-1.923, 7.773, 1.963], [-3.846, -2.221, 1.963], [-5.77, 1.11, 1.963], [-7.693, 4.442, 1.963], [-1.923, 1.11, 4.318], [-3.846, 4.442, 4.318], [-7.693, -2.221, 4.318], [-1.923, 7.773, 4.318], [-3.846, -2.221, 4.318], [-5.77, 1.11, 4.318], [-7.693, 4.442, 4.318], [-7.693, -4.442, 5.104], [-1.923, 5.552, 5.104], [-5.77, -1.11, 5.104], [-7.693, 2.221, 5.104], [-1.923, -1.11, 5.104], [-3.846, 2.221, 5.104], [-5.77, 5.552, 5.104], [-2.049, -1.006, 7.402], [-5.745, 5.506, 7.404], [-5.748, -1.196, 7.424], [-1.965, 5.548, 7.488], [-7.644, 2.176, 7.484], [-7.73, -4.443, 7.547], [-3.837, 2.316, 7.526], [-3.904, 6.788, 8.113], [-1.96, 9.89, 8.12], [-7.668, -0.116, 8.192], [-5.707, -3.455, 8.231], [-3.98, 0.101, 8.288], [-5.787, 3.377, 8.371], [-1.903, 3.415, 8.526], [-2.059, 9.402, 9.675], [-7.124, -0.772, 10.372], [-4.318, 6.699, 10.366], [-4.143, 5.071, 10.449], [-4.517, 0.58, 10.56], [-5.47, -3.476, 10.572], [-5.058, 3.674, 10.696], [-6.241, -2.064, 10.82], [-4.189, 2.178, 10.798], [-6.136, 0.424, 10.954], [-1.56, 3.861, 11.02], [-3.894, -3.006, 11.059], [-2.212, 8.891, 11.17], [-8.554, -1.202, 11.192], [-3.509, 7.804, 11.343], [-8.584, 1.401, 11.593], [-8.152, -3.87, 11.457], [-5.805, -4.765, 11.486], [-3.618, -0.291, 11.556], [-2.67, 3.874, 12.179], [-0.548, 0.174, 12.054], [-7.331, -4.95, 12.845], [-3.376, -1.615, 12.902], [-8.331, 0.108, 13.002], [-4.321, 3.307, 13.04], [-3.747, 1.701, 13.649], [-2.286, 6.458, 13.589], [-4.969, -1.533, 13.724], [-6.56, -3.594, 13.802], [-4.745, 6.958, 13.88], [-5.982, 3.052, 13.737], [-7.53, -1.24, 13.86], [-1.103, 1.761, 13.93], [-8.41, 3.858, 13.941], [-7.834, 1.316, 14.212], [-2.604, -0.469, 14.051], [-3.986, 4.536, 14.287], [-2.478, 1.159, 15.057], [-6.295, -2.151, 14.981], [-3.458, 6.18, 15.077], [-7.272, 2.905, 15.093], [-1.271, 0.412, 16.232], [-5.013, -2.947, 16.083], [-2.128, 5.363, 16.08], [-6.029, 1.998, 16.165], [-2.41, 2.786, 15.947], [-6.124, -0.622, 16.051], [-3.053, 7.836, 15.819], [-6.73, 4.485, 15.888], [-3.85, 0.623, 16.227], [-7.664, -2.765, 16.128], [-4.622, 5.899, 16.482], [-8.58, 2.584, 16.396], [-2.545, 8.971, 17.223], [-6.301, 5.718, 17.238], [-1.532, 3.945, 17.161], [-5.422, 0.611, 17.248], [-9.668, 0.833, 18.208], [-5.691, 4.294, 18.386], [-8.599, -4.145, 18.211], [-4.75, -0.65, 18.457], [-7.729, -6.572, 18.622], [-3.926, -3.077, 18.604], [-8.53, -1.511, 18.418], [-4.732, 1.863, 18.558], [-2.229, -1.144, 18.192], [-6.033, -4.608, 17.983], [-3.093, 3.887, 18.25], [-7.04, 0.637, 18.166], [-8.393, 0.105, 19.345], [-4.447, 3.47, 19.369], [-7.287, -4.91, 19.266], [-3.482, -1.514, 19.517]]}, "structure_relaxed_in_r2scan": {"lattice_angstrom": [[-1.923, 9.993, 0.0], [-7.693, -6.662, 0.0], [-2.341, -0.049, 33.365]], "species": ["O", "O", "O", "O", "O", "O", "O", "O", "O", "O", "O", "O", "Si", "Re", "Re", "Re", "O", "Si", "O", "O", "O", "O", "O", "O", "O", "Si", "Si", "O", "Si", "O", "O", "O", "Si", "Si", "Si", "Si", "Si", "Si", "Si", "Si", "Si", "Si", "Si", "Si", "Si", "Si", "Si", "Si", "Si", "Si", "Si", "Si", "Si", "Si", "Si", "Si", "Si", "Si", "Si", "Si", "Si", "Si", "Si", "Si", "Si", "Si", "Si", "Si", "Si", "Si", "Si", "Si", "Si", "Si", "Si", "Si", "Si", "Si", "Si", "Si", "Si", "Si", "Si", "Si", "Si", "Si", "Si", "Si", "Si", "Si", "Si", "Si", "Si", "Si", "Si", "Si", "Si", "Si", "Si", "Si", "Si", "Si", "Si", "Si", "Si", "Si", "Si", "Si", "Si", "Si", "Si", "Si", "Si", "Si", "Si", "Si", "O", "Si", "Si", "O", "Si", "Si", "Si", "O", "O", "O", "Si", "O", "Si", "O", "O", "O", "O", "O", "O", "O", "O", "Re", "Re", "Re", "Re", "O", "O", "O", "O", "O", "O", "O", "O", "O", "O", "O", "O", "Re", "Re", "Re", "Re", "O", "O", "O", "O", "O", "O", "O", "O", "O", "O", "O", "O", "Re", "Re", "Re", "Re", "O", "O", "O", "O", "O", "O", "O", "O", "O", "O", "O", "O", "Re", "Re", "Re", "Re"], "cartesian_positions_angstrom": [[-4.313, -3.184, -13.505], [-5.717, 1.796, -13.2], [-4.584, -0.548, -13.033], [-1.827, 7.362, -12.996], [-5.734, 4.297, -12.86], [-1.499, 4.815, -12.798], [-2.247, -1.727, -12.658], [-7.214, -0.222, -12.737], [-0.062, -0.004, -12.852], [-6.07, -4.807, -11.816], [-0.922, 2.347, -12.161], [-3.407, 3.051, -12.209], [-7.535, -5.545, -11.78], [-3.977, -1.961, -12.198], [-1.081, 6.253, -11.779], [-5.524, 2.798, -11.733], [-5.803, -2.261, -11.416], [-2.249, 2.53, -11.199], [-2.988, 5.905, -10.998], [-7.038, 2.835, -10.959], [-5.721, 6.235, -10.957], [-2.496, 1.029, -10.704], [-5.035, 1.183, -10.723], [-3.632, -1.247, -10.476], [-7.686, -5.822, -10.169], [-5.509, -3.682, -10.726], [-4.326, 5.661, -10.196], [-8.026, -0.195, -10.038], [-3.828, 0.316, -10.116], [-1.933, 3.449, -9.907], [-4.946, 4.018, -9.946], [-1.969, 8.8, -8.556], [-7.666, -6.248, -8.585], [-7.726, -0.13, -8.402], [-5.598, 3.443, -8.363], [-1.911, 3.399, -8.243], [-3.995, 6.56, -8.098], [-5.741, -3.396, -8.352], [-3.864, 0.09, -7.887], [-1.959, 7.516, -7.521], [-5.873, 1.182, -7.543], [-7.625, -2.279, -7.505], [-7.595, 4.445, -7.524], [-1.884, 1.212, -7.427], [-3.918, -2.202, -7.433], [-3.802, 4.409, -7.332], [-7.693, -2.221, -5.104], [-1.923, 7.773, -5.104], [-5.77, 1.11, -5.104], [-7.693, 4.442, -5.104], [-1.923, 1.11, -5.104], [-3.846, 4.442, -5.104], [-3.846, -2.221, -5.104], [-5.77, -1.11, -4.318], [-7.693, 2.221, -4.318], [-3.846, 2.221, -4.318], [-5.77, 5.552, -4.318], [-7.693, -4.442, -4.318], [-1.923, 5.552, -4.318], [-1.923, -1.11, -4.318], [-5.77, -1.11, -1.963], [-7.693, 2.221, -1.963], [-3.846, 2.221, -1.963], [-5.77, 5.552, -1.963], [-7.693, -4.442, -1.963], [-1.923, 5.552, -1.963], [-1.923, -1.11, -1.963], [-3.846, 0.0, -1.178], [-5.77, 3.331, -1.178], [-1.923, 3.331, -1.178], [-3.846, 6.662, -1.178], [-5.77, -3.331, -1.178], [-7.693, 0.0, -1.178], [-1.923, 9.993, -1.178], [-3.846, 0.0, 1.178], [-5.77, 3.331, 1.178], [-1.923, 3.331, 1.178], [-3.846, 6.662, 1.178], [-5.77, -3.331, 1.178], [-7.693, 0.0, 1.178], [-1.923, 9.993, 1.178], [-1.923, 1.11, 1.963], [-3.846, 4.442, 1.963], [-7.693, -2.221, 1.963], [-1.923, 7.773, 1.963], [-3.846, -2.221, 1.963], [-5.77, 1.11, 1.963], [-7.693, 4.442, 1.963], [-1.923, 1.11, 4.318], [-3.846, 4.442, 4.318], [-7.693, -2.221, 4.318], [-1.923, 7.773, 4.318], [-3.846, -2.221, 4.318], [-5.77, 1.11, 4.318], [-7.693, 4.442, 4.318], [-7.693, -4.442, 5.104], [-1.923, 5.552, 5.104], [-5.77, -1.11, 5.104], [-7.693, 2.221, 5.104], [-1.923, -1.11, 5.104], [-3.846, 2.221, 5.104], [-5.77, 5.552, 5.104], [-1.986, -1.048, 7.377], [-5.754, 5.53, 7.418], [-5.785, -1.162, 7.435], [-1.893, 5.559, 7.493], [-7.648, 2.148, 7.518], [-7.707, -4.436, 7.527], [-3.82, 2.288, 7.481], [-3.862, 6.749, 8.105], [-1.944, 9.919, 8.129], [-7.649, -0.092, 8.377], [-5.712, -3.399, 8.248], [-3.907, 0.039, 8.167], [-5.769, 3.366, 8.315], [-1.907, 3.39, 8.442], [-2.206, 9.6, 9.71], [-7.144, -0.632, 10.692], [-4.305, 6.682, 10.365], [-4.148, 5.063, 10.526], [-4.323, 0.556, 10.4], [-5.486, -3.386, 10.601], [-4.893, 3.55, 10.594], [-6.223, -1.99, 10.948], [-3.953, 2.156, 10.516], [-5.909, 0.527, 10.756], [-1.552, 3.73, 10.874], [-3.876, -2.964, 11.042], [-2.198, 8.871, 11.125], [-8.674, -1.393, 11.076], [-3.51, 7.82, 11.314], [-8.603, 1.282, 11.327], [-8.177, -4.075, 11.244], [-5.76, -4.727, 11.467], [-3.459, -0.261, 11.477], [-2.626, 3.652, 12.092], [-0.341, 0.023, 12.207], [-7.319, -4.928, 12.768], [-3.325, -1.613, 12.82], [-8.23, 0.112, 12.858], [-4.22, 3.274, 13.038], [-3.823, 1.662, 13.62], [-2.242, 6.253, 13.244], [-4.893, -1.607, 13.667], [-6.706, -3.452, 13.601], [-4.591, 6.963, 13.774], [-5.936, 3.263, 13.549], [-7.447, -1.053, 13.947], [-1.109, 1.748, 13.843], [-8.295, 4.08, 14.04], [-7.759, 1.508, 13.866], [-2.589, -0.457, 13.988], [-3.798, 4.482, 14.253], [-2.414, 1.124, 15.01], [-6.263, -2.179, 14.903], [-3.269, 6.217, 14.928], [-7.177, 2.966, 14.988], [-1.137, 0.399, 16.112], [-5.037, -3.232, 15.827], [-2.055, 5.339, 16.003], [-5.999, 1.786, 15.881], [-2.334, 2.736, 15.944], [-5.882, -0.823, 16.137], [-2.801, 7.871, 15.615], [-6.401, 4.307, 15.945], [-3.75, 0.612, 16.206], [-7.627, -2.798, 16.066], [-4.497, 6.054, 16.317], [-8.422, 2.587, 16.29], [-2.396, 8.982, 17.094], [-6.108, 5.763, 17.115], [-1.476, 3.921, 17.119], [-5.361, 0.587, 17.165], [-9.581, 0.833, 18.077], [-5.436, 4.595, 18.444], [-8.505, -4.174, 18.258], [-4.549, -0.415, 18.505], [-7.612, -6.584, 18.512], [-3.994, -2.881, 18.353], [-8.49, -1.515, 18.355], [-4.846, 2.021, 18.418], [-2.105, -1.174, 18.003], [-5.917, -4.687, 17.832], [-2.985, 3.849, 18.238], [-6.984, 0.604, 18.042], [-8.343, 0.106, 19.248], [-4.361, 3.48, 19.362], [-7.084, -4.907, 19.134], [-3.273, -1.488, 19.391]]}}, {"contact_face": "(111)", "contact_strains_percent": [-3.9, -3.9], "area_angstrom2": 89.7, "formula": "O75Re20Si124", "electron_barrier_eV": 0.59, "hole_barrier_eV": 0.53, "interface_energy_J_per_m2": -3.54, "k_mesh": [4, 4, 1], "largest_force_eV_per_angstrom": 0.349, "relaxation_settled": true, "thickest_mixed_layer_angstrom": 3.5, "contact_atoms": 95, "contact_atoms_over_3.6_angstrom_from_the_semiconductors": 46, "structure_from_the_learned_potential": {"lattice_angstrom": [[-1.923, 9.993, 0.0], [-7.693, -6.662, 0.0], [0.664, -3.57, 39.965]], "species": ["O", "O", "O", "O", "O", "O", "O", "O", "O", "O", "Re", "O", "Re", "Re", "Re", "Si", "O", "O", "O", "O", "O", "O", "O", "O", "O", "Si", "Si", "Si", "O", "O", "O", "O", "Si", "Si", "Si", "Si", "O", "Si", "Si", "Si", "Si", "Si", "Si", "Si", "Si", "Si", "Si", "Si", "Si", "Si", "Si", "Si", "Si", "Si", "Si", "Si", "Si", "Si", "Si", "Si", "Si", "Si", "Si", "Si", "Si", "Si", "Si", "Si", "Si", "Si", "Si", "Si", "Si", "Si", "Si", "Si", "Si", "Si", "Si", "Si", "Si", "Si", "Si", "Si", "Si", "Si", "Si", "Si", "Si", "Si", "Si", "Si", "Si", "Si", "Si", "Si", "Si", "Si", "Si", "Si", "Si", "Si", "Si", "Si", "Si", "Si", "Si", "Si", "Si", "Si", "Si", "Si", "Si", "Si", "Si", "Si", "Si", "Si", "Si", "Si", "Si", "Si", "Si", "Si", "Si", "Si", "Si", "Si", "Si", "Si", "Si", "Si", "Si", "Si", "Si", "Si", "Si", "Si", "Si", "Si", "Si", "Si", "Si", "Si", "Si", "Si", "O", "Si", "O", "Si", "Si", "O", "Si", "Si", "Si", "Si", "O", "O", "O", "O", "O", "O", "O", "O", "O", "O", "O", "Re", "Re", "Re", "Re", "O", "O", "O", "O", "O", "O", "O", "O", "O", "O", "O", "O", "Re", "Re", "Re", "Re", "O", "O", "O", "O", "O", "O", "O", "O", "O", "O", "O", "O", "Re", "Re", "Re", "Re", "O", "O", "O", "O", "O", "O", "O", "O", "O", "O", "O", "O", "Re", "Re", "Re", "Re"], "cartesian_positions_angstrom": [[-2.954, 8.522, -17.184], [-6.197, 3.271, -17.037], [-2.558, 3.983, -17.03], [-7.804, -1.832, -17.09], [-6.693, 0.684, -17.033], [-1.467, 1.404, -16.89], [-8.729, 3.61, -17.012], [-5.252, -4.307, -16.974], [-4.298, -1.945, -16.696], [-4.249, 1.58, -16.752], [-2.647, 6.899, -16.535], [-4.196, 6.114, -16.484], [-2.776, 2.388, -16.243], [-7.866, -0.312, -16.119], [-7.34, 4.184, -15.917], [-3.931, -1.896, -15.108], [-1.802, 5.718, -15.04], [-7.4, 2.582, -14.825], [-2.435, -1.298, -14.843], [-6.007, 4.774, -14.716], [-6.665, -4.936, -14.7], [-3.386, 3.61, -14.436], [-4.879, -0.698, -14.463], [-7.344, 0.188, -14.081], [-1.144, 3.135, -13.997], [-2.708, 5.015, -13.852], [-2.403, 2.024, -13.892], [-5.563, 6.073, -13.867], [-6.65, -2.425, -13.904], [-1.957, 8.324, -13.9], [-1.362, 0.696, -13.633], [-3.933, 6.084, -13.703], [-8.036, 1.735, -13.654], [-7.295, -3.914, -13.651], [-1.465, -0.916, -13.599], [-6.172, -0.931, -13.521], [-4.77, 2.892, -11.728], [-3.393, 2.005, -11.733], [-1.982, 5.372, -11.526], [-5.901, 5.763, -11.488], [-7.806, 2.17, -11.37], [-7.484, -4.43, -11.358], [-1.915, -1.254, -11.35], [-5.83, -0.955, -11.24], [-5.973, 3.506, -10.796], [-3.841, 6.523, -10.612], [-1.759, 3.247, -10.596], [-3.772, -0.029, -10.626], [-0.041, -0.001, -10.592], [-7.842, -0.025, -10.566], [-5.753, -3.184, -10.479], [-5.758, 3.343, -8.366], [-3.841, 6.633, -8.257], [-1.902, 3.313, -8.249], [-3.826, 0.023, -8.262], [-9.601, 3.334, -8.238], [-7.736, -0.006, -8.223], [-5.748, -3.3, -8.165], [-5.778, 1.126, -7.503], [-3.844, 4.417, -7.477], [-7.662, 4.439, -7.469], [-1.944, 7.775, -7.448], [-3.812, -2.201, -7.45], [-1.906, 1.109, -7.449], [-7.698, -2.22, -7.437], [-7.693, -2.221, -5.104], [-1.923, 7.773, -5.104], [-5.77, 1.11, -5.104], [-7.693, 4.442, -5.104], [-1.923, 1.11, -5.104], [-3.846, 4.442, -5.104], [-3.846, -2.221, -5.104], [-5.77, -1.11, -4.318], [-7.693, 2.221, -4.318], [-3.846, 2.221, -4.318], [-5.77, 5.552, -4.318], [-7.693, -4.442, -4.318], [-1.923, 5.552, -4.318], [-1.923, -1.11, -4.318], [-5.77, -1.11, -1.963], [-7.693, 2.221, -1.963], [-3.846, 2.221, -1.963], [-5.77, 5.552, -1.963], [-7.693, -4.442, -1.963], [-1.923, 5.552, -1.963], [-1.923, -1.11, -1.963], [-3.846, 0.0, -1.178], [-5.77, 3.331, -1.178], [-1.923, 3.331, -1.178], [-3.846, 6.662, -1.178], [-5.77, -3.331, -1.178], [-7.693, 0.0, -1.178], [-1.923, 9.993, -1.178], [-3.846, 0.0, 1.178], [-5.77, 3.331, 1.178], [-1.923, 3.331, 1.178], [-3.846, 6.662, 1.178], [-5.77, -3.331, 1.178], [-7.693, 0.0, 1.178], [-1.923, 9.993, 1.178], [-1.923, 1.11, 1.963], [-3.846, 4.442, 1.963], [-7.693, -2.221, 1.963], [-1.923, 7.773, 1.963], [-3.846, -2.221, 1.963], [-5.77, 1.11, 1.963], [-7.693, 4.442, 1.963], [-1.923, 1.11, 4.318], [-3.846, 4.442, 4.318], [-7.693, -2.221, 4.318], [-1.923, 7.773, 4.318], [-3.846, -2.221, 4.318], [-5.77, 1.11, 4.318], [-7.693, 4.442, 4.318], [-7.693, -4.442, 5.104], [-1.923, 5.552, 5.104], [-5.77, -1.11, 5.104], [-7.693, 2.221, 5.104], [-1.923, -1.11, 5.104], [-3.846, 2.221, 5.104], [-5.77, 5.552, 5.104], [-3.843, 2.233, 7.411], [-7.724, 2.204, 7.452], [-1.918, -1.138, 7.455], [-5.74, 5.591, 7.458], [-5.834, -1.132, 7.464], [-1.94, 5.585, 7.498], [-7.669, -4.468, 7.509], [-3.877, -0.013, 8.063], [-5.782, 3.343, 8.103], [-1.923, 3.336, 8.213], [-5.728, -3.341, 8.308], [-1.945, 9.936, 8.317], [-7.715, 0.022, 8.352], [-3.853, 6.694, 8.393], [-3.982, 0.29, 10.324], [-5.737, 3.384, 10.397], [-1.908, 3.464, 10.546], [-5.696, -3.429, 10.687], [-9.446, 3.008, 10.711], [-7.663, -0.005, 10.765], [-3.831, 6.704, 10.83], [-7.639, 4.327, 11.232], [-3.882, 4.459, 11.256], [-7.608, -2.267, 11.264], [-5.782, 1.289, 11.326], [-3.93, -1.029, 11.283], [-2.298, 1.386, 11.437], [-0.976, 0.487, 11.546], [-1.869, 7.587, 11.857], [-3.853, -2.482, 11.96], [-2.924, 1.257, 12.951], [-4.519, 1.272, 13.314], [-7.565, 4.085, 13.508], [-4.362, 4.481, 13.499], [-7.774, -2.383, 13.528], [-2.041, 7.693, 13.5], [-3.842, -2.32, 13.579], [-1.088, 3.056, 13.974], [-5.984, 4.797, 13.992], [-4.464, 2.82, 14.075], [-7.135, 2.626, 14.144], [-8.388, -1.014, 14.067], [-6.968, -5.426, 14.252], [-6.311, -2.524, 14.159], [-3.412, 5.507, 14.229], [-4.946, 0.063, 14.242], [-1.956, 6.56, 15.132], [-4.885, -1.709, 15.153], [-0.805, 1.798, 15.366], [-5.889, 3.276, 15.507], [-1.165, 0.18, 16.013], [-8.249, 0.592, 16.126], [-3.127, 7.572, 16.122], [-4.915, -3.229, 16.216], [-3.434, -1.16, 16.14], [-2.208, 2.558, 16.271], [-7.11, 4.147, 16.486], [-5.876, 1.741, 16.396], [-6.04, -0.9, 16.341], [-2.077, 5.193, 16.377], [-4.486, 3.997, 16.431], [-7.332, -4.204, 16.508], [-6.806, 0.462, 17.405], [-2.903, 3.886, 17.457], [-5.693, -4.371, 17.519], [-1.967, -1.161, 17.288], [-7.485, 1.891, 18.478], [-3.501, 5.218, 18.629], [-6.329, -2.959, 18.538], [-2.712, 0.184, 18.387], [-5.338, 0.4, 18.598], [-1.355, 3.683, 18.495], [-6.094, 5.498, 18.534], [-2.326, 8.888, 18.354], [-7.729, -0.75, 18.427], [-3.775, 2.564, 18.487], [-8.503, 4.386, 18.645], [-4.582, 7.595, 18.498], [-7.704, -2.237, 19.551], [-3.863, 1.04, 19.568], [-8.745, 2.785, 19.555], [-4.756, 6.136, 19.675], [-8.893, -1.313, 20.629], [-5.083, 1.98, 20.8], [-8.101, -6.458, 20.65], [-4.132, -3.011, 20.764], [-6.364, -1.528, 20.656], [-2.49, 1.723, 20.617], [-7.342, 3.488, 20.847], [-3.423, 6.692, 20.855], [-7.799, -3.753, 20.652], [-3.977, -0.431, 20.771], [-8.845, 1.292, 20.694], [-4.959, 4.586, 20.751], [-1.005, 1.722, 21.736], [-4.942, -1.66, 21.785], [-1.813, 6.612, 21.788], [-5.826, 3.313, 21.75]]}, "structure_relaxed_in_r2scan": {"lattice_angstrom": [[-1.923, 9.993, 0.0], [-7.693, -6.662, 0.0], [0.443, -3.308, 39.853]], "species": ["O", "O", "O", "O", "O", "O", "O", "O", "O", "O", "Re", "O", "Re", "Re", "Re", "Si", "O", "O", "O", "O", "O", "O", "O", "O", "O", "Si", "Si", "Si", "O", "O", "O", "O", "Si", "Si", "Si", "Si", "O", "Si", "Si", "Si", "Si", "Si", "Si", "Si", "Si", "Si", "Si", "Si", "Si", "Si", "Si", "Si", "Si", "Si", "Si", "Si", "Si", "Si", "Si", "Si", "Si", "Si", "Si", "Si", "Si", "Si", "Si", "Si", "Si", "Si", "Si", "Si", "Si", "Si", "Si", "Si", "Si", "Si", "Si", "Si", "Si", "Si", "Si", "Si", "Si", "Si", "Si", "Si", "Si", "Si", "Si", "Si", "Si", "Si", "Si", "Si", "Si", "Si", "Si", "Si", "Si", "Si", "Si", "Si", "Si", "Si", "Si", "Si", "Si", "Si", "Si", "Si", "Si", "Si", "Si", "Si", "Si", "Si", "Si", "Si", "Si", "Si", "Si", "Si", "Si", "Si", "Si", "Si", "Si", "Si", "Si", "Si", "Si", "Si", "Si", "Si", "Si", "Si", "Si", "Si", "Si", "Si", "Si", "Si", "Si", "Si", "O", "Si", "O", "Si", "Si", "O", "Si", "Si", "Si", "Si", "O", "O", "O", "O", "O", "O", "O", "O", "O", "O", "O", "Re", "Re", "Re", "Re", "O", "O", "O", "O", "O", "O", "O", "O", "O", "O", "O", "O", "Re", "Re", "Re", "Re", "O", "O", "O", "O", "O", "O", "O", "O", "O", "O", "O", "O", "Re", "Re", "Re", "Re", "O", "O", "O", "O", "O", "O", "O", "O", "O", "O", "O", "O", "Re", "Re", "Re", "Re"], "cartesian_positions_angstrom": [[-2.672, 8.329, -16.974], [-5.904, 2.953, -16.888], [-2.516, 3.844, -16.895], [-7.67, -2.11, -17.044], [-6.524, 0.419, -16.967], [-1.053, 1.124, -16.7], [-8.4, 3.33, -16.946], [-4.945, -4.604, -16.998], [-4.356, -2.098, -16.691], [-3.77, 1.418, -16.962], [-2.674, 6.597, -16.601], [-4.303, 6.192, -17.194], [-2.372, 2.2, -16.262], [-7.804, -0.538, -16.154], [-7.053, 3.964, -15.849], [-3.958, -1.921, -15.134], [-1.78, 5.735, -15.01], [-7.116, 2.534, -14.57], [-2.455, -1.313, -14.914], [-5.689, 4.722, -14.747], [-6.397, -5.037, -14.68], [-3.182, 3.755, -13.753], [-4.929, -0.748, -14.486], [-7.369, 0.134, -14.013], [-1.055, 2.889, -14.57], [-2.625, 5.26, -13.621], [-2.472, 2.153, -13.815], [-5.529, 6.06, -13.852], [-6.712, -2.48, -13.911], [-1.902, 8.44, -13.986], [-1.489, 0.713, -13.689], [-3.889, 6.274, -13.735], [-8.006, 1.689, -13.579], [-7.279, -4.023, -13.845], [-1.473, -0.903, -13.679], [-6.203, -0.994, -13.513], [-4.869, 2.733, -11.661], [-3.427, 1.978, -11.668], [-1.915, 5.471, -11.368], [-5.872, 5.706, -11.478], [-7.854, 2.174, -11.309], [-7.566, -4.438, -11.491], [-1.919, -1.267, -11.404], [-5.824, -0.99, -11.241], [-6.004, 3.47, -10.752], [-3.853, 6.553, -10.569], [-1.789, 3.264, -10.602], [-3.761, -0.078, -10.622], [-0.101, 0.021, -10.62], [-7.775, 0.01, -10.474], [-5.791, -3.24, -10.556], [-5.772, 3.344, -8.352], [-3.855, 6.644, -8.228], [-1.908, 3.313, -8.249], [-3.836, 0.003, -8.262], [-9.622, 3.35, -8.261], [-7.728, -0.006, -8.157], [-5.771, -3.321, -8.219], [-5.768, 1.129, -7.487], [-3.85, 4.42, -7.477], [-7.682, 4.437, -7.475], [-1.951, 7.791, -7.448], [-3.845, -2.214, -7.456], [-1.922, 1.106, -7.45], [-7.699, -2.235, -7.435], [-7.693, -2.221, -5.104], [-1.923, 7.773, -5.104], [-5.77, 1.11, -5.104], [-7.693, 4.442, -5.104], [-1.923, 1.11, -5.104], [-3.846, 4.442, -5.104], [-3.846, -2.221, -5.104], [-5.77, -1.11, -4.318], [-7.693, 2.221, -4.318], [-3.846, 2.221, -4.318], [-5.77, 5.552, -4.318], [-7.693, -4.442, -4.318], [-1.923, 5.552, -4.318], [-1.923, -1.11, -4.318], [-5.77, -1.11, -1.963], [-7.693, 2.221, -1.963], [-3.846, 2.221, -1.963], [-5.77, 5.552, -1.963], [-7.693, -4.442, -1.963], [-1.923, 5.552, -1.963], [-1.923, -1.11, -1.963], [-3.846, 0.0, -1.178], [-5.77, 3.331, -1.178], [-1.923, 3.331, -1.178], [-3.846, 6.662, -1.178], [-5.77, -3.331, -1.178], [-7.693, 0.0, -1.178], [-1.923, 9.993, -1.178], [-3.846, 0.0, 1.178], [-5.77, 3.331, 1.178], [-1.923, 3.331, 1.178], [-3.846, 6.662, 1.178], [-5.77, -3.331, 1.178], [-7.693, 0.0, 1.178], [-1.923, 9.993, 1.178], [-1.923, 1.11, 1.963], [-3.846, 4.442, 1.963], [-7.693, -2.221, 1.963], [-1.923, 7.773, 1.963], [-3.846, -2.221, 1.963], [-5.77, 1.11, 1.963], [-7.693, 4.442, 1.963], [-1.923, 1.11, 4.318], [-3.846, 4.442, 4.318], [-7.693, -2.221, 4.318], [-1.923, 7.773, 4.318], [-3.846, -2.221, 4.318], [-5.77, 1.11, 4.318], [-7.693, 4.442, 4.318], [-7.693, -4.442, 5.104], [-1.923, 5.552, 5.104], [-5.77, -1.11, 5.104], [-7.693, 2.221, 5.104], [-1.923, -1.11, 5.104], [-3.846, 2.221, 5.104], [-5.77, 5.552, 5.104], [-3.837, 2.228, 7.413], [-7.723, 2.207, 7.452], [-1.908, -1.136, 7.45], [-5.735, 5.586, 7.456], [-5.823, -1.13, 7.465], [-1.931, 5.588, 7.501], [-7.66, -4.459, 7.512], [-3.863, -0.023, 8.069], [-5.777, 3.336, 8.101], [-1.919, 3.338, 8.206], [-5.711, -3.337, 8.307], [-1.942, 9.946, 8.319], [-7.704, 0.03, 8.347], [-3.849, 6.696, 8.378], [-3.953, 0.297, 10.32], [-5.726, 3.383, 10.392], [-1.88, 3.466, 10.53], [-5.68, -3.412, 10.685], [-9.439, 3.019, 10.698], [-7.646, 0.01, 10.759], [-3.833, 6.706, 10.813], [-7.626, 4.342, 11.211], [-3.866, 4.457, 11.221], [-7.593, -2.251, 11.23], [-5.76, 1.288, 11.315], [-3.911, -0.987, 11.331], [-2.261, 1.394, 11.421], [-0.948, 0.482, 11.577], [-1.87, 7.59, 11.808], [-3.836, -2.469, 11.943], [-2.899, 1.299, 12.934], [-4.491, 1.284, 13.303], [-7.522, 4.112, 13.485], [-4.34, 4.468, 13.471], [-7.738, -2.381, 13.494], [-2.022, 7.704, 13.453], [-3.797, -2.344, 13.571], [-1.046, 3.056, 13.958], [-5.959, 4.817, 13.967], [-4.449, 2.832, 14.076], [-7.107, 2.654, 14.136], [-8.358, -1.012, 14.02], [-6.924, -5.406, 14.236], [-6.259, -2.537, 14.077], [-3.378, 5.486, 14.198], [-4.886, 0.07, 14.236], [-1.946, 6.564, 15.078], [-4.872, -1.712, 15.137], [-0.776, 1.798, 15.339], [-5.883, 3.296, 15.515], [-1.172, 0.172, 15.89], [-8.257, 0.601, 16.066], [-3.104, 7.572, 16.072], [-4.918, -3.23, 16.183], [-3.417, -1.21, 16.126], [-2.174, 2.552, 16.241], [-7.111, 4.128, 16.513], [-5.842, 1.733, 16.347], [-6.058, -0.903, 16.263], [-2.076, 5.203, 16.355], [-4.484, 4.051, 16.374], [-7.314, -4.201, 16.475], [-6.839, 0.493, 17.371], [-2.883, 3.895, 17.429], [-5.651, -4.357, 17.533], [-1.924, -1.177, 17.242], [-7.49, 1.897, 18.423], [-3.489, 5.2, 18.613], [-6.313, -2.912, 18.478], [-2.72, 0.178, 18.313], [-5.347, 0.39, 18.5], [-1.34, 3.693, 18.471], [-6.047, 5.568, 18.491], [-2.286, 8.985, 18.291], [-7.72, -0.741, 18.37], [-3.738, 2.55, 18.386], [-8.475, 4.434, 18.668], [-4.454, 7.608, 18.511], [-7.695, -2.219, 19.509], [-3.882, 0.986, 19.484], [-8.729, 2.807, 19.562], [-4.695, 6.176, 19.678], [-8.893, -1.34, 20.605], [-5.125, 1.987, 20.587], [-8.134, -6.51, 20.653], [-4.137, -3.036, 20.705], [-6.377, -1.508, 20.635], [-2.5, 1.748, 20.529], [-7.301, 3.457, 20.783], [-3.408, 6.706, 20.899], [-7.72, -3.798, 20.555], [-4.029, -0.422, 20.67], [-8.831, 1.278, 20.627], [-4.886, 4.603, 20.712], [-1.012, 1.788, 21.646], [-4.948, -1.685, 21.784], [-1.742, 6.599, 21.796], [-5.741, 3.289, 21.671]]}}], "notes_on_the_results": {"notes": ["the relaxation of cell 1 stopped before it had settled, so those values aren't a fully relaxed interface's", "in all of its cells the two crystals have mixed, so the interface isn't abrupt: the barrier there is that of the mixed layer found, and not of the contact's own crystal and face, and the interface energy includes the heat of that reaction, as far as this thin cell and short search let it go", "the search could add or remove atoms at the chemical potentials given, as if from a reservoir, and the interface energy includes what that gained; had the two crystals been their only source, with pure elements left over, the same cells would give −2.03 J/m², or less if those elements reacted in turn"]}, "run_times": ["structure search with the learned potential PET-MAD, 2 runs (189 to 219 atoms): 1,615 to 1,619 s each on 16 vCPUs (AMD EPYC).", "r²SCAN relaxation in our DFT code, 2 runs (189 to 219 atoms): 1,028 to 1,290 s each on 16 vCPUs (Intel Xeon).", "r²SCAN single point in our DFT code (189 atoms): 1,461 s on 16 vCPUs (Intel Xeon).", "r²SCAN single point in our DFT code (219 atoms): 279 s on 16 vCPUs (AMD EPYC)."]}